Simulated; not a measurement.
{"formula": "Ag3NSeO3", "space_group": "R3c", "property": "spin–orbit splittings at the band edges", "method": {"name": "r²SCAN with spin–orbit coupling", "program": "dft", "known_error": "In our tests on 11 semiconductors with no atom heavier than tellurium, r²SCAN's split-off energies were typically 5% under the measured ones (in Carrier and Wei, arXiv:cond-mat/0403409), while its gaps are usually too narrow, and its spin splittings have had only one test against measurement (Sakano et al., arXiv:1205.3005)."}, "notes": ["The bands, and so the gap, were made self-consistent with spin–orbit coupling, with no atom moved.", "Coordinates of k are in the reciprocal axes of the conventional cell.", "The remaining notes are on the crystal's structure and ground state.", "r²SCAN puts Cu's and Ag's filled d levels too high, so such a compound's gap is typically 0.8 to 1.5 eV too narrow, and can close."], "caution": "Some of these results are doubtful; see the notes after them.", "values": {"r²SCAN_gap_without_the_coupling_eV": 0.94, "r²SCAN_gap_with_the_coupling_eV": 0.92, "valence_top_at": "near k = (0.06, 0.47, 1)", "conduction_bottom_at": "near k = (0.01, 0, 0.01)", "valence_spin_splitting_meV": 17, "valence_spin_splitting_coefficient_α_eV_Å": 0.19, "conduction_spin_splitting_meV": 1, "conduction_spin_splitting_coefficient_α_eV_Å": 0.06}, "structure": {"cell": {"a": 8.459, "c": 11.563}, "sites": [["Ag", "18b", 0.061, 0.2615, 0], ["N", "6a", 0, 0, 0.068], ["Se", "6a", 0, 0, 0.2173], ["O", "18b", 0.0733, 0.2087, 0.2724]], "relaxed_in": "r²SCAN", "starting_structure": "a measured one from the Crystallography Open Database"}, "ground_state": {"method": "r²SCAN", "program": "dft", "energy_above_hull_meV_per_atom": 327, "magnetic_order": "none"}, "notes_on_the_results": {"notes": ["r²SCAN's gap with the coupling, 0.92 eV, is well under HSE06's with spin–orbit coupling, 1.84, which can make the spin splittings many times too large.", "Without the coupling, neither edge is a threefold level that lies clear of the other bands, so no split-off energy is given.", "Spins at the valence edge: the band's two branches lie 17 meV apart. The edge lies 0.046 Å⁻¹ from the zone-boundary point k = (0, 0.5, 1), where time reversal makes them meet, and 4.3 meV higher than the band there. Near that point they part by 2αk, with a linear coefficient α of 0.19 eV Å along [1 0 0] and next to nothing across it. The spins keep mostly to one axis, roughly along [1 2 3]. Their component along it makes up 98% of their squared length, with each direction of k weighted by its splitting squared. The points that are equivalent to it, or nearly, have other axes, and over them all the share is 86%.", "Spins at the conduction edge: the band's two branches lie within 1 meV of each other. Near Γ they part by 2αk, with a linear coefficient α of 0.06 eV Å across [0 0 1] and next to nothing along it. The spins circle round the point at right angles to k, in Rashba's pattern. Their component along any one axis makes up at most 50% of their squared length, with each direction of k weighted by its splitting squared."]}, "run_times": {"this_property": ["r²SCAN+SOC single point with band energies (16 atoms, 80 k-points, with a search for the band edges): 4.9 min on 16 vCPUs (Intel Xeon)."]}}